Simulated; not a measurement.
{"series": "The size of Ga on a site of Ta in metals", "what_changes": "the host", "about": "These values are gathered from the members' own records, and the series may have further members that aren't given here. A pair of members is compared in the methods that have both. The methods disagree on it if two put it in opposite orders, each by more than any stated margin, and it's otherwise too close to tell if one is within that margin. Signs are counted likewise. A percentage is null where the mean size is within the margin. Agreement between methods doesn't show that they're right.", "quantities": [{"quantity": "the relaxation volume, in Å³", "methods_and_checks": ["Plane-wave PAW DFT, from supercells' stresses, with each method on its own lattice. On about 4×4×4 k-points the main method (PBEsol, or RPBE in Fe, Co and Ni) missed 63 measured volumes of solutes and vacancies in elemental metals by just over 25% of their mean size on average, with every clear sign right, which narrowly fails a mark that was set beforehand. It was worst in iron and for both vacancies that were checked, whose contractions came out about twice the measured ones. No compound was checked. The series' departures from straight lines depend on the k-mesh, and are unsure."], "members": [{"member": "WC-type TaN", "PBEsol": 0.3, "r²SCAN": 0.3, "RPBE": 0.9}, {"member": "rock-salt TaC", "PBEsol": -0.7, "r²SCAN": -0.7, "RPBE": -0.4}], "agreement": {"margin": 0.7, "all methods": {"on_each_member's_sign": {"agree": 0, "disagree": 0, "too_close_to_tell": 2}, "on_each_pair's_order": {"agree": 1, "disagree": 0}}, "r²SCAN against PBEsol": {"on_each_member's_sign": {"agree": 0, "disagree": 0, "too_close_to_tell": 2}, "on_each_pair's_order": {"agree": 1, "disagree": 0}, "mean_difference": 0.0, "mean_absolute_difference_as_percent_of_the_mean_size": null, "mean_absolute_difference_in_changes_between_members_as_percent_of_their_mean_size": 0.0}, "RPBE against PBEsol": {"on_each_member's_sign": {"agree": 0, "disagree": 0, "too_close_to_tell": 2}, "on_each_pair's_order": {"agree": 1, "disagree": 0}, "mean_difference": 0.45, "mean_absolute_difference_as_percent_of_the_mean_size": null, "mean_absolute_difference_in_changes_between_members_as_percent_of_their_mean_size": 30.0}}}]}